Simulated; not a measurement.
{"formula": "SrCaLaSbO6", "space_group": "Pc", "property": "band gap", "method": {"name": "HSE06, without phonons or spin–orbit coupling, but for the values that name the coupling", "program": "dft"}, "notes": ["HSE06's band edges were sought on its k-mesh, at points where the ground state's bands lie at or near their edges, and where its own levels pointed to a narrower gap. So a place that symmetry doesn't fix is usually taken from those bands, and is only rough.", "The change that spin–orbit coupling makes to the gap is from HSE06 made self-consistent with it.", "Coordinates of k are in the reciprocal axes of the conventional cell."], "structure": {"cell": {"a": 5.767, "b": 5.931, "c": 10.051, "beta": 124.88}, "sites": [["Sr", "2a", 0, 0.2077, 0], ["Ca", "2a", 0.2615, 0.2449, 0.7501], ["La", "2a", 0.5228, 0.3019, 0.4978], ["Sb", "2a", 0.7616, 0.2488, 0.2505], ["O", "2a", 0.0984, 0.2163, 0.4804], ["O", "2a", 0.4425, 0.291, 0.0194], ["O", "2a", 0.5315, 0.0674, 0.3018], ["O", "2a", 0.6254, 0.481, 0.8066], ["O", "2a", 0.878, 0.0326, 0.6934], ["O", "2a", 0.9918, 0.4433, 0.2071]], "relaxed_in": "r²SCAN", "starting_structure": "a calculated one from the Alexandria database"}, "values": {"band_gap_eV": 5.72, "gap_type": "indirect", "valence_top_at": "near k = (0.04, 0.5, −0.38)", "conduction_bottom_at": "Γ", "least_direct_gap_eV": 5.9, "least_direct_gap_at": "Γ", "band_gap_with_spin_orbit_eV": 5.72, "least_direct_gap_with_spin_orbit_eV": 5.91}, "ground_state": {"method": "r²SCAN", "program": "dft", "energy_above_hull_meV_per_atom": 0, "band_gap_eV": 4.66, "band_gap_with_spin_orbit_eV": 4.66, "magnetic_order": "none"}, "notes_on_the_results": {"on_the_method": {"known_error": "In our tests on crystals other than halides to which it gave 4 to 6 eV, HSE06 missed 14 measured band gaps by 0.4 eV on average, nearly always too narrow, and 28 edges of absorption by as much, either way."}}, "run_times": {"this_property": ["HSE06 single point with band energies, 2 runs (20 atoms): 25 s (18 k-points, bands at 1 k-point) and 35 s (24 k-points, bands at 7 k-points) on 16 vCPUs (AMD EPYC).", "HSE06+SOC single point with band energies (20 atoms, 18 k-points, bands at 1 k-point): 1.8 min on 32 vCPUs (AMD EPYC).", "Together these used 73 vCPU-minutes."]}}